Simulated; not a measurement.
{"formula": "NaNiO2", "space_group": "C2/m", "property": "the elastic constants, and the bulk, shear and Young's moduli", "method": {"name": "small strains, starting from the crystal as relaxed in r²SCAN+U (U = 2.4 eV on Ni)", "program": "our DFT code", "run_in": "r²SCAN+U", "as_run": ["Our DFT code strained the relaxed crystal, in r²SCAN+U."], "in_general": "The cell is strained slightly along each independent direction, its atoms are relaxed, and the elastic constants are read from the stresses, in the ground state's own method and magnetic order. The moduli are Hill's means for a dense polycrystal at 0 K. They say how a perfect crystal gives at first, and nothing of when it yields or breaks. Our DFT code, VASP or ABINIT gives the forces and stresses, and our own scripts fit the constants to them. Outside our DFT code they also relax the atoms, and they correct VASP's stress for its cutoff."}, "notes": ["Our DFT code strained the relaxed crystal, in r²SCAN+U."], "values": {"bulk_modulus_in_GPa": 126, "shear_modulus_in_GPa": 81, "Young's_modulus_in_GPa": 199}, "structure": {"cell": {"a": 5.338, "b": 2.831, "c": 5.572, "beta": 110.92}, "sites": [["Na", "2a", 0, 0, 0], ["Ni", "2d", 0, 0.5, 0.5], ["O", "4i", 0.2136, 0, 0.6975]], "relaxed_in": "r²SCAN+U (U = 2.4 eV on Ni)", "starting_structure": "a measured one from the Crystallography Open Database"}, "notes_on_the_results": {"notes": ["Elastic constants in GPa (atoms relaxed under strains of about 1%, x along a and y in the plane of a and b): C₁₁ = 215, C₁₂ = 74.7, C₁₃ = 59.9, C₂₂ = 326, C₂₃ = 69.9, C₃₃ = 215, C₄₄ = 72.3, C₅₅ = 73.2, C₆₆ = 87.4, C₁₅ = 0.5, C₂₅ = 21.8, C₃₅ = 10.4, C₄₆ = 21.8.", "A polycrystal, by Hill's mean: bulk modulus 126 GPa, shear modulus 80.6 GPa, Young's modulus 199 GPa, Poisson's ratio 0.24."]}, "run_times": {"this_calculation": ["Our DFT code, r²SCAN+U relaxation in a fixed cell for the elastic constants, 3 runs (8 atoms, 672 k-points, spin-polarised): from 35 s (3 steps) to 82 s (4 steps) on 4 vCPUs (Intel Xeon), summing to 2.6 min.", "Our DFT code, r²SCAN+U relaxation in a fixed cell for the elastic constants, 4 runs (8 atoms, 672 k-points, spin-polarised): from 4 s to 6 s (both of those: 3 steps) on one H100 GPU, summing to 18 s.", "Our DFT code, r²SCAN+U relaxation in a fixed cell for the elastic constants, 2 runs (8 atoms, 672 k-points, spin-polarised): 17 s (4 steps) and 27 s (3 steps) on 16 vCPUs.", "Together these used 22 vCPU-minutes and 18 s of an H100."]}}